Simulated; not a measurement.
{"formula": "CsVP2O7", "space_group": "P2_1/c", "property": "electric field gradients and quadrupole couplings", "method": {"name": "r²SCAN+U (U = 1 eV on V)", "program": "dft", "known_error": "In our tests on 74 crystals, none a known magnet or with a U, 83 quadrupole couplings lay typically 10% from the measured ones, but small ones can be far off, and in four salts with nearly degenerate d orbitals Fe's Mössbauer splittings were mostly 1.6 to 3 times too large."}, "notes": ["The gradients are for atoms at rest. Vzz is the tensor's principal value of largest size. A coupling is the size of eQVzz/h, for the isotope's tabulated quadrupole moment Q (Stone, IAEA, INDC(NDS)-0833, 2021). A site's number counts its element's sites in the structure's order.", "The gradients are those of the magnetic state, whose order, uneven filling of the orbitals or slight distortion can give a site a gradient or an asymmetry that the structure's symmetry forbids. Where it makes a site's atoms differ, the largest is given. An NQR line leaves out the hyperfine field of that order, which would split it.", "The remaining notes are on the crystal's structure and ground state.", "In our tests on oxides, the gap in r²SCAN with a U missed measured ones by 0.5 eV on average, and was about as often too wide as too narrow.", "r²SCAN+U can choose the wrong magnetic order, or give one to a crystal that really has none."], "caution": "Some of these results are doubtful; see the notes after them.", "structure": {"cell": {"a": 7.734, "b": 10.044, "c": 8.362, "beta": 104.84}, "sites": [["Cs", "4e", 0.1944, 0.202, 0.0403], ["V", "4e", 0.2409, 0.6012, 0.2589], ["P", "4e", 0.1345, 0.5949, 0.8337], ["P", "4e", 0.428, 0.6273, 0.6832], ["O", "4e", 0.0078, 0.004, 0.7672], ["O", "4e", 0.0986, 0.7384, 0.7716], ["O", "4e", 0.1575, 0.5847, 0.0177], ["O", "4e", 0.3218, 0.5497, 0.7998], ["O", "4e", 0.3219, 0.6005, 0.5074], ["O", "4e", 0.3861, 0.0661, 0.7726], ["O", "4e", 0.4402, 0.7272, 0.233]], "relaxed_in": "r²SCAN+U (U = 1 eV on V)", "starting_structure": "a measured one from the Crystallography Open Database"}, "values": {"sites": {"Cs": {"Vzz_1e21_V_per_m2": -8.8, "asymmetry": 0.89, "isotope": "133Cs", "quadrupole_coupling_size_MHz": 0.73, "highest_NQR_line_MHz": 0.143}, "V": {"Vzz_1e21_V_per_m2": -9.09, "asymmetry": 0.09, "Vzz_axis": "towards a neighbouring O", "isotope": "51V", "quadrupole_coupling_size_MHz": 11.4, "highest_NQR_line_MHz": 2.45}, "P1": {"Vzz_1e21_V_per_m2": 4.84, "asymmetry": 0.31}, "P2": {"Vzz_1e21_V_per_m2": 5.46, "asymmetry": 0.22}, "O1": {"Vzz_1e21_V_per_m2": 9.39, "asymmetry": 0.16, "isotope": "17O", "quadrupole_coupling_size_MHz": 5.81, "highest_NQR_line_MHz": 1.74}, "O2": {"Vzz_1e21_V_per_m2": 9.08, "asymmetry": 0.12, "isotope": "17O", "quadrupole_coupling_size_MHz": 5.62, "highest_NQR_line_MHz": 1.68}, "O3": {"Vzz_1e21_V_per_m2": 10.1, "asymmetry": 0.36, "isotope": "17O", "quadrupole_coupling_size_MHz": 6.26, "highest_NQR_line_MHz": 1.83}, "O4": {"Vzz_1e21_V_per_m2": 12.8, "asymmetry": 0.54, "isotope": "17O", "quadrupole_coupling_size_MHz": 7.91, "highest_NQR_line_MHz": 2.26}, "O5": {"Vzz_1e21_V_per_m2": 10.1, "asymmetry": 0.05, "isotope": "17O", "quadrupole_coupling_size_MHz": 6.23, "highest_NQR_line_MHz": 1.87}, "O6": {"Vzz_1e21_V_per_m2": 9.72, "asymmetry": 0.12, "isotope": "17O", "quadrupole_coupling_size_MHz": 6.02, "highest_NQR_line_MHz": 1.8}, "O7": {"Vzz_1e21_V_per_m2": 9.29, "asymmetry": 0.31, "isotope": "17O", "quadrupole_coupling_size_MHz": 5.75, "highest_NQR_line_MHz": 1.69}}}, "ground_state": {"method": "r²SCAN+U", "program": "dft", "energy_above_hull_meV_per_atom": 0, "magnetic_order": "ferromagnetic", "kind_of_order_is_decided_in_this_method": false}, "notes_on_the_results": {"notes": ["Among the atoms of V, Vzz lies along 2 different directions.", "By Löwdin's projections, V's d orbitals hold 3.13 electrons, and dxy + dx²−y² − (dxz + dyz)/2 − dz² is −0.74, with z along the axis of Vzz. These counts move charge from anions to cations, so they compare only between sites with like neighbours, and to about 0.03 electron. A positive imbalance makes Vzz more positive, but uneven p orbitals, which aren't counted, often outweigh it.", "Where the asymmetry is near 1, Vzz's sign and axis say little.", "The remaining notes are on the crystal's structure and ground state.", "The magnetic order is undecided, since the lowest states are too close to rank with confidence.", "The gap depends on the order: in r²SCAN+U and on the same k-points, another state, with opposed spins and no net moment, has a gap that is 0.07 eV wider.", "The electrons with a U may settle in several states, and this is the lowest that a search found in this cell."]}, "run_times": {"this_property": ["r²SCAN+U single point with electric field gradients (44 atoms, 64 k-points, spin-polarised): 98 s on 16 vCPUs (AMD EPYC).", "r²SCAN+U single point (44 atoms, 64 k-points, spin-polarised): 2.3 min on 16 vCPUs (AMD EPYC).", "Together these used 63 vCPU-minutes."]}}